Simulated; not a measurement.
{"material": "amorphous As₃₃S₃₉Se₂₈", "nominal_atomic_percent": {"As": 33.0, "S": 39.0, "Se": 28.0}, "how_its_cells_were_made": "A learned potential (a NEP) cooled 6 melts of about 100 atoms (starting temperature 1200 K) at 0.7 K/ps, under 0.3 GPa, and another, PET-MAD, annealed them. VASP, in r²SCAN+rVV10 without spin, then relaxed each glass's atoms and volume at 0 K. The melts were cooled under a load, which was chosen to bring six trial glasses near their measured densities. So fast a quench leaves more disorder than a real glass has, and the composition may really crystallise or unmix.", "cell": "Number 1 of 6. One cell's values scatter about the glass's.", "atoms_in_the_cell": {"As": 32, "S": 38, "Se": 27}, "structure": {"method": "A learned potential's quench, last relaxed in r²SCAN+rVV10 by our DFT code.", "cubic_cell_side_angstrom": 13.9, "positions_angstrom": {"As": [[13.71, 1.41, 3.68], [6.28, 1.12, 1.01], [11.37, 5.73, 13.35], [8.38, 13.23, 3.23], [0.55, 4.59, 12.81], [4.84, 11.02, 9.91], [13.59, 7.74, 6.16], [10.44, 8.05, 7.47], [9.17, 0.14, 8.24], [2.41, 10.28, 7.35], [4.83, 13.13, 12.99], [12.54, 13.43, 0.62], [2.47, 6.95, 7.23], [12.17, 6.96, 10.18], [9.78, 8.17, 2.56], [2.71, 11.13, 0.58], [10.85, 3.15, 8.97], [12.68, 10.96, 11.75], [12.09, 13.19, 6.2], [9.79, 11.0, 0.62], [8.48, 4.09, 11.58], [2.88, 7.74, 1.75], [5.08, 5.51, 1.89], [6.65, 2.32, 7.06], [12.98, 10.77, 3.97], [4.3, 11.81, 6.66], [8.89, 10.44, 5.29], [5.26, 6.37, 5.18], [3.81, 1.6, 10.68], [11.86, 3.51, 1.94], [7.34, 8.25, 10.93], [1.04, 13.68, 11.93]], "S": [[13.13, 11.14, 6.19], [10.88, 7.46, 12.0], [4.04, 5.02, 3.89], [4.17, 12.88, 8.63], [11.79, 6.46, 6.57], [11.69, 8.93, 9.15], [1.51, 5.84, 11.14], [3.47, 11.93, 11.65], [9.29, 6.43, 8.72], [3.04, 8.68, 5.85], [3.74, 3.3, 12.24], [3.92, 3.18, 9.04], [13.44, 11.41, 13.86], [9.26, 3.03, 13.43], [4.3, 5.68, 7.12], [1.01, 5.95, 5.76], [7.03, 8.63, 8.63], [7.29, 11.37, 3.97], [10.82, 12.3, 11.66], [6.37, 0.49, 3.15], [6.92, 3.19, 4.96], [8.0, 0.65, 11.96], [1.56, 1.34, 10.39], [9.52, 4.65, 7.8], [5.88, 9.72, 11.72], [8.45, 12.87, 0.96], [7.22, 5.14, 5.45], [10.54, 12.32, 7.65], [2.9, 13.12, 5.39], [9.53, 10.82, 12.27], [3.21, 5.74, 0.63], [2.9, 2.17, 13.75], [13.68, 2.4, 6.94], [13.1, 3.51, 8.55], [12.36, 4.32, 11.87], [11.52, 1.6, 3.19], [0.18, 12.15, 10.46], [6.03, 6.36, 10.83]], "Se": [[13.31, 8.4, 3.84], [0.2, 3.65, 2.8], [4.23, 2.03, 7.19], [10.34, 1.86, 7.02], [0.62, 13.77, 1.96], [7.27, 2.2, 10.51], [10.51, 4.83, 3.48], [7.35, 0.04, 6.58], [13.81, 0.28, 7.62], [7.74, 3.13, 1.12], [4.22, 2.32, 1.61], [2.57, 8.93, 13.59], [13.58, 6.24, 0.43], [6.9, 10.78, 8.47], [2.42, 10.53, 2.94], [9.03, 5.94, 2.04], [3.34, 9.28, 9.32], [10.57, 11.16, 3.68], [6.76, 5.37, 12.65], [12.94, 0.95, 12.62], [5.27, 7.94, 2.16], [0.41, 7.73, 10.98], [8.49, 8.17, 4.6], [6.84, 12.74, 11.67], [8.27, 9.17, 0.96], [5.13, 11.46, 0.81], [3.82, 12.4, 3.52]]}}, "density": {"method": "The volume that VASP's r²SCAN+rVV10 gave after the learned potential's quench.", "known_error": "It was about 4% under the measured density in 32 chalcogenide glasses and films.", "g_per_cm3": 3.55}, "thermal_conductivity": {"method": "Calculated by the harmonic theory of Allen and Feldman, in r²SCAN+rVV10 without spin, by our plane-wave PAW DFT code. That relaxed the cell's atoms again at its volume, to 0.003 eV/Å, and found its force constants by perturbation theory, at 300 eV and Γ. They were interpolated to 4×4×4 wavevectors. The long-ranged forces of the Born charges are left out in this cell, and the levels there are smeared by 0.05 eV. A mode's diffusivity sums its couplings to the others by the heat flux, and we gave that sum's delta function a Gaussian's standard deviation of 0.5 meV, which is four spacings of the lower half of the modes. The modes have Bose–Einstein statistics, and the structure is frozen at every temperature. Anharmonicity, the long free paths of sound waves, any electrons' heat and a film's interfaces are left out.", "known_error": "It usually reads low, and it failed its check on changes. For about 35 chalcogenide glasses and films at room temperature, it gave a median of about 0.75 of the measured value, and 0.6 to 1.15 for eight in ten. Most bulk selenides read about 0.7, as did Ge₂Sb₂Te₅, the best-measured film, while one laboratory's films and two Te-rich glasses mostly read high. It followed the changes among bulk Ge–Ga–Se glasses, but among like tellurides it did worse than assuming none. Other temperatures are unchecked, and many such glasses soften or crystallise below 600 K.", "at_300_k_w_per_m_k": 0.137, "along_x_y_and_z_at_300_k_w_per_m_k": [0.119, 0.161, 0.132], "by_temperature_w_per_m_k": {"100 K": 0.123, "150 K": 0.131, "200 K": 0.134, "250 K": 0.136, "300 K": 0.137, "400 K": 0.138, "500 K": 0.139, "600 K": 0.139}, "notes_on_the_results": {"cautions": ["Its response to a field was very uneven, or off by over 10% by the program's estimate, so it was run again without the field."]}}, "run_times": ["r²SCAN+rVV10 relaxation, perturbation theory with a field and Allen–Feldman sums in our DFT code (97 atoms): 767 s on 16 vCPUs (AMD EPYC).", "r²SCAN+rVV10 relaxation, perturbation theory and Allen–Feldman sums in our DFT code (97 atoms): 562 s on 16 vCPUs (AMD EPYC)."]}